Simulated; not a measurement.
{"formula": "C14H14O4", "space_group": "P2_1", "property": "effective masses", "method": {"name": "r²SCAN+rVV10 without spin–orbit coupling or phonons, as the bare bands' conductivity masses, averaged over each edge's carriers at 300 K", "program": "The DFT code and BoltzTraP2 26.3.1"}, "notes": ["A carrier's mass is the harmonic mean over directions.", "The distance to the next band is the least at one k-point, among the states within 0.1 eV of the edge.", "Values are capped at 50 mₑ. A heavier mass is only rough, and the interpolation's noise can make it far too light.", "Coordinates of k are in the reciprocal axes of the conventional cell.", "The remaining notes are on the crystal's structure and ground state.", "In a crystal of molecules, the gap in r²SCAN+rVV10 was typically 35 to 45% narrower than by G₀W₀ in our tests."], "values": {"electron_mass_mₑ": 13, "electron_masses_by_direction_mₑ": {"along b": 6.9, "along a": 16, "normal to the ab plane": 33}, "electron_density_of_states_mass_mₑ": 12, "effective_density_of_conduction_states_at_300_K_per_cm3": 1.1e+21, "conduction_bottom_at": "zone-boundary point k = (0, 0.5, 0.5)", "distance_to_the_next_conduction_band_eV": 0.0, "hole_mass_mₑ": 3.3, "hole_masses_by_direction_mₑ": {"along a": 1.5, "along b": 4.3, "normal to the ab plane": "over 50"}, "hole_density_of_states_mass_mₑ": 4.5, "effective_density_of_valence_states_at_300_K_per_cm3": 2.4e+20, "valence_top_at": "zone-boundary point k = (0.5, 0, −0.5)", "distance_to_the_next_valence_band_eV": 0.02}, "structure": {"cell": {"a": 9.129, "b": 5.851, "c": 10.353, "beta": 92.1}, "sites": [["C", "2a", 0.0053, -0.0036, 0.2962], ["C", "2a", 0.0188, 0.2743, 0.6337], ["C", "2a", 0.1484, 0.2241, 0.0251], ["C", "2a", 0.174, 0.1932, 0.6343], ["C", "2a", 0.2114, 0.0198, 0.9861], ["C", "2a", 0.2166, 0.3518, 0.1235], ["C", "2a", 0.2395, 0.6092, 0.6838], ["C", "2a", 0.2876, 0.3835, 0.6218], ["C", "2a", 0.3441, 0.9484, 0.0424], ["C", "2a", 0.3479, 0.2777, 0.1819], ["C", "2a", 0.414, 0.077, 0.1398], ["C", "2a", 0.4344, 0.8587, 0.3901], ["C", "2a", 0.4344, 0.3277, 0.6916], ["C", "2a", 0.4389, 0.5, 0.8067], ["H", "2a", 0.0475, 0.1248, 0.3657], ["H", "2a", 0.0466, 0.2833, 0.9796], ["H", "2a", 0.0891, 0.9703, 0.225], ["H", "2a", 0.1595, 0.915, 0.9111], ["H", "2a", 0.1673, 0.5096, 0.1558], ["H", "2a", 0.187, 0.0623, 0.5609], ["H", "2a", 0.1914, 0.1093, 0.7287], ["H", "2a", 0.2058, 0.7379, 0.6128], ["H", "2a", 0.3059, 0.4151, 0.5198], ["H", "2a", 0.3313, 0.7808, 0.3509], ["H", "2a", 0.3781, 0.4223, 0.8851], ["H", "2a", 0.3951, 0.7929, 0.009], ["H", "2a", 0.4008, 0.3754, 0.2593], ["H", "2a", 0.4377, 0.1533, 0.7295], ["O", "2a", 0.0838, 0.6656, 0.4134], ["O", "2a", 0.1232, 0.573, 0.7709], ["O", "2a", 0.359, 0.6926, 0.7563], ["O", "2a", 0.4344, 0.9637, 0.4908]], "relaxed_in": "r²SCAN+rVV10", "starting_structure": "a measured one from the Crystallography Open Database"}, "ground_state": {"method": "r²SCAN+rVV10", "program": "dft", "energy_above_hull_meV_per_atom": 233, "magnetic_order": "none"}, "notes_on_the_results": {"notes": ["Two bands meet at the conduction bottom, to within 5 meV.", "Holes, whose edge lies at the zone-boundary point k = (0.5, 0, −0.5): 1.50 mₑ along a, 4.32 along b and 340 normal to the ab plane, with a harmonic mean of 3.32. Their density-of-states mass, with all bands and valleys, is 4.50 mₑ. At the edge's own wavevector, the next band lies 0.06 eV lower. Among the states within 0.1 eV of the edge, that vertical distance falls to about 0.02 eV.", "The remaining notes are on the crystal's structure and ground state.", "Its volume ends 6% smaller than in the measured structure from which it began. The calculation leaves out thermal and zero-point expansion."], "on_the_method": {"known_error": "We have no test on crystals of molecules or on bands as narrow as its electrons' and holes', whose masses depend strongly on the functional, and whose real carriers often hop as small polarons."}}, "run_times": {"this_property": ["r²SCAN+rVV10 single point with band energies, 6 runs (64 atoms, 18 k-points): from 5 s (bands at 1 k-point) to 2.8 min (bands at 258 k-points) on 16 vCPUs, summing to 10 min.", "BoltzTraP2, band interpolation and Boltzmann transport (64 atoms, 10 bands, 463 irreducible k-points): 5 s on 4 vCPUs (AMD EPYC).", "Together these used 2.7 vCPU-hours."]}}